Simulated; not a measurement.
{"material": "amorphous Ga₂Sn₂O₇ on monolayer WSe₂", "family": "amorphous insulators on monolayer channels", "design": {"channel": "WSe2", "host": "Ga", "guest": "Sn", "share": 0.5, "nitrogen": 0}, "what": "one periodic stack of amorphous Ga₂Sn₂O₇ and monolayer WSe₂, with two interfaces", "formula": "Ga24Sn24W12H8O88Se24", "method": "A stack is periodic, with one perfect trigonal prismatic sheet of 12 formula units between the two faces of a film of the insulator. The film was melted and quenched alone by the learned potential PET-MAD, with every mass set to 25 u, and four hydrogens on each face, which extra anions balance (two H₂O in an oxide). Restraints kept it within 21 Å, the anions apart, and each hydrogen on an anion near its face. That potential, with D3's dispersion, laid the sheet on the film and set the stack's height. Then r²SCAN+rVV10 relaxed its atoms for up to about eight steps at Γ, and r²SCAN at one other k-point lined up the sheet and the film's middle by the potentials at their atoms. The insulator's edges are medians over 6 cells of the glass alone, which PET-MAD quenched and r²SCAN relaxed. They are from PBE0 with 1/ε∞ of exact exchange, in one snapshot of PET-MAD's zero-point and 300 K vibrations. The sheet is cut from the 2H crystal, as r²SCAN+rVV10 relaxes that. Its edges are the free sheet's in HSE06, each moved as spin–orbit coupling moves r²SCAN's. The code is our DFT code, but for the crystal, the spin–orbit shifts and the glass's ε∞, which are VASP's.", "check_against_measurements": {"summary": "This method failed its check, against 20 barriers for holes by photoemission on MoS₂ and WS₂ of one or more layers. A change of insulator was 1.31 eV off (root mean square), where 0.5 was allowed and predicting no change gives 1.28. The values were 1.0 eV off, and the worst, one each of TiO₂ and ZnO, 2.5 eV. Three changes of channel on silica were 0.95 eV off, against 0.57. Six conduction edges by internal photoemission were from 0.4 eV too low to 1.4 eV too high. These figures are from before hydrogen was tethered to the anions in the melt. The channel's gap, which the barrier for electrons subtracts, is unchecked, as are the density, the permittivity and the bonds.", "properties": {}}, "caveats": ["The barriers rest on the dipoles of the film's faces, which the potential and the assumed amount of hydrogen set, and the standard errors leave that out. The potential feels no long-range field, and nothing keeps a film unpolarised. So a stack's barriers are for the film's middle, between faces whose own can differ by 2 eV. An insulator that is grown on a sheet may meet it quite differently, and its screening of the sheet's gap isn't included.", "A stack has a gap if r²SCAN gives it over 0.3 eV at its one k-point. The others are averaged in, and the mean is unsound if they are the majority.", "By our own rule, a cell is partly crystallised if its cations' strongest Bragg peak is over half a perfect crystal's. Glassy ones have 0.15 to 0.4 of it, and some lie between.", "The hybrid's gaps of these glasses can miss those of real films by about 2 eV either way. Silica's is 9.9 eV against a measured 8.9 (Afanas'ev and Stesmans, 2000).", "The quick quench leaves defects in some films, such as molecules of water, or silicon with under four anions."], "this_stack": {"electron_barrier_ev": -1.984, "hole_barrier_ev": 3.599, "r2scan_gap_at_one_k_point_ev": 0.113}, "mean_of_all_stacks": {"electron_barrier_ev": -1.832, "hole_barrier_ev": 3.447, "percent_with_a_gap": 56.25}, "partly_crystallised": false, "strongest_bragg_peak_of_the_cations": 0.293, "closest_pair_across_without_hydrogen": {"atoms": "Se–O", "angstrom": 2.92}, "hydrogens_on_no_anion": 0, "oxygens_with_two_or_more_hydrogens": 1, "quench_ps": 15.3, "structure_from_learned_potential": {"lattice_angstrom": [[11.424, 0.0, 0.0], [-5.712, 9.894, 0.0], [0.0, 0.0, 26.656]], "sites_fractional": [["W", 0.1607, 0.6654, 0.0544], ["Se", 0.8265, 0.3321, 0.9919], ["Se", 0.8266, 0.332, 0.1167], ["W", 0.3274, 0.0009, 0.0536], ["Se", 0.993, 0.6643, 0.9926], ["Se", 0.9935, 0.666, 0.1164], ["W", 0.1606, 0.1664, 0.0533], ["Se", 0.8276, 0.8325, 0.9911], ["Se", 0.8272, 0.8329, 0.1161], ["W", 0.3272, 0.4989, 0.0538], ["Se", 0.9942, 0.1668, 0.9909], ["Se", 0.9944, 0.1658, 0.1162], ["W", 0.4961, 0.833, 0.0546], ["Se", 0.1603, 0.4996, 0.9916], ["Se", 0.1607, 0.4987, 0.1166], ["W", 0.4931, 0.3338, 0.0527], ["Se", 0.1607, 0.9993, 0.991], ["Se", 0.1607, 0.0004, 0.1162], ["W", 0.6602, 0.6658, 0.0537], ["Se", 0.3262, 0.3331, 0.9904], ["Se", 0.327, 0.3324, 0.1159], ["W", 0.8283, 0.9996, 0.0534], ["Se", 0.4938, 0.6664, 0.9914], ["Se", 0.4938, 0.6652, 0.1166], ["W", 0.6605, 0.1666, 0.0539], ["Se", 0.329, 0.8327, 0.993], ["Se", 0.3284, 0.8344, 0.1163], ["W", 0.8257, 0.498, 0.0543], ["Se", 0.4943, 0.166, 0.9907], ["Se", 0.493, 0.1687, 0.1148], ["W", 0.9938, 0.8331, 0.0537], ["Se", 0.6618, 0.5001, 0.9908], ["Se", 0.6588, 0.4987, 0.1161], ["W", 0.9936, 0.3324, 0.0541], ["Se", 0.6609, 0.9997, 0.9914], ["Se", 0.6632, 0.0006, 0.1159], ["O", 0.6646, 0.5855, 0.4796], ["O", 0.5964, 0.5348, 0.6791], ["O", 0.1695, 0.7784, 0.9033], ["O", 0.6829, 0.8346, 0.721], ["O", 0.1549, 0.1061, 0.6773], ["O", 0.5362, 0.8445, 0.3629], ["O", 0.593, 0.1156, 0.3121], ["Sn", 0.9783, 0.1673, 0.5311], ["Ga", 0.1094, 0.6797, 0.4494], ["O", 0.7532, 0.2544, 0.4054], ["Ga", 0.3561, 0.4559, 0.3166], ["O", 0.7585, 0.64, 0.7532], ["Sn", 0.0424, 0.3586, 0.8394], ["Sn", 0.5867, 0.9663, 0.5657], ["Ga", 0.3874, 0.797, 0.6699], ["O", 0.8898, 0.6718, 0.8591], ["O", 0.9298, 0.9667, 0.5528], ["O", 0.5524, 0.114, 0.6186], ["O", 0.2635, 0.5091, 0.4918], ["O", 0.5027, 0.9437, 0.7117], ["Ga", 0.4249, 0.8792, 0.4053], ["O", 0.4085, 0.7392, 0.7931], ["Ga", 0.0917, 0.0334, 0.7436], ["O", 0.7872, 0.3879, 0.5052], ["O", 0.9325, 0.4166, 0.8829], ["O", 0.5611, 0.1027, 0.5263], ["Sn", 0.1538, 0.0944, 0.3194], ["O", 0.1017, 0.6461, 0.5164], ["Sn", 0.4743, 0.5769, 0.6312], ["O", 0.1625, 0.432, 0.2739], ["O", 0.8776, 0.2838, 0.7829], ["Sn", 0.9423, 0.5035, 0.5551], ["Ga", 0.733, 0.4627, 0.6428], ["Ga", 0.2171, 0.5164, 0.4283], ["O", 0.9471, 0.9261, 0.7977], ["Sn", 0.0355, 0.0135, 0.618], ["O", 0.0945, 0.204, 0.593], ["O", 0.2373, 0.0746, 0.782], ["Ga", 0.5128, 0.2116, 0.5723], ["Sn", 0.1081, 0.5086, 0.3317], ["O", 0.0598, 0.527, 0.408], ["O", 0.1612, 0.206, 0.4948], ["O", 0.8698, 0.6357, 0.6605], ["O", 0.0696, 0.8662, 0.6088], ["O", 0.8476, 0.0226, 0.3842], ["O", 0.8389, 0.8759, 0.4658], ["O", 0.0205, 0.8416, 0.7202], ["Sn", 0.4366, 0.661, 0.514], ["Ga", 0.4063, 0.1946, 0.7679], ["O", 0.9499, 0.3109, 0.3308], ["O", 0.2104, 0.7142, 0.7075], ["Ga", 0.1375, 0.813, 0.3534], ["O", 0.1328, 0.4292, 0.7653], ["Sn", 0.0878, 0.7551, 0.6618], ["O", 0.3255, 0.9368, 0.3662], ["O", 0.9156, 0.1442, 0.8597], ["O", 0.5577, 0.1568, 0.7694], ["O", 0.2892, 0.5748, 0.5933], ["O", 0.8669, 0.9355, 0.6594], ["O", 0.0963, 0.3202, 0.4201], ["O", 0.314, 0.389, 0.6445], ["Sn", 0.9051, 0.2182, 0.3977], ["O", 0.2524, 0.2826, 0.3481], ["O", 0.4956, 0.3708, 0.7845], ["Sn", 0.3523, 0.3248, 0.5203], ["O", 0.0334, 0.8864, 0.3309], ["Ga", 0.2106, 0.2488, 0.4193], ["Sn", 0.6907, 0.1019, 0.254], ["Sn", 0.5784, 0.1489, 0.693], ["O", 0.8367, 0.6221, 0.5472], ["Sn", 0.7824, 0.7709, 0.5361], ["O", 0.7959, 0.1068, 0.577], ["O", 0.4236, 0.1943, 0.6946], ["Ga", 0.8728, 0.0351, 0.8015], ["Ga", 0.4126, 0.026, 0.3056], ["O", 0.0333, 0.1152, 0.2737], ["O", 0.7626, 0.1429, 0.6815], ["Sn", 0.696, 0.196, 0.4735], ["Sn", 0.5113, 0.7837, 0.2925], ["O", 0.6946, 0.9979, 0.7957], ["O", 0.4627, 0.5155, 0.5523], ["O", 0.4209, 0.6603, 0.6852], ["Ga", 0.555, 0.8534, 0.7593], ["O", 0.1746, 0.5686, 0.8468], ["O", 0.3794, 0.855, 0.273], ["O", 0.0204, 0.3334, 0.663], ["O", 0.9923, 0.1329, 0.7496], ["Ga", 0.1595, 0.3954, 0.614], ["O", 0.5844, 0.9799, 0.4443], ["Sn", 0.6796, 0.8753, 0.4212], ["Ga", 0.8621, 0.2508, 0.6232], ["O", 0.7358, 0.7484, 0.3838], ["Ga", 0.7193, 0.9633, 0.6706], ["Ga", 0.2353, 0.706, 0.5751], ["O", 0.3833, 0.3807, 0.4448], ["Ga", 0.3213, 0.2317, 0.6513], ["O", 0.5717, 0.8741, 0.6285], ["Sn", 0.0272, 0.6149, 0.8683], ["O", 0.8575, 0.1609, 0.4754], ["O", 0.6811, 0.7055, 0.6088], ["O", 0.3069, 0.0918, 0.2845], ["O", 0.8208, 0.3824, 0.6106], ["O", 0.6921, 0.3636, 0.702], ["O", 0.2861, 0.5447, 0.3631], ["Ga", 0.6231, 0.4599, 0.7396], ["O", 0.6968, 0.181, 0.8729], ["Ga", 0.6738, 0.4634, 0.5236], ["O", 0.6089, 0.3989, 0.5912], ["O", 0.3402, 0.1976, 0.5831], ["Sn", 0.9338, 0.7462, 0.7898], ["O", 0.5115, 0.2949, 0.507], ["O", 0.2889, 0.7357, 0.4366], ["O", 0.0112, 0.3582, 0.5626], ["Sn", 0.2177, 0.6331, 0.7736], ["Ga", 0.0137, 0.2613, 0.2698], ["Ga", 0.6994, 0.1667, 0.8054], ["O", 0.1336, 0.6862, 0.3113], ["O", 0.0446, 0.7761, 0.4155], ["O", 0.6667, 0.9185, 0.2556], ["O", 0.5133, 0.6906, 0.4424], ["Ga", 0.9915, 0.2886, 0.7297], ["O", 0.5528, 0.0848, 0.2044], ["O", 0.5202, 0.4939, 0.3479], ["Sn", 0.9383, 0.8827, 0.4003], ["O", 0.291, 0.8392, 0.6252], ["O", 0.1793, 0.3151, 0.864], ["O", 0.6316, 0.8243, 0.5276], ["O", 0.3997, 0.8074, 0.5385], ["O", 0.0577, 0.6659, 0.7922], ["Sn", 0.7697, 0.7326, 0.6829], ["O", 0.8693, 0.2278, 0.2299], ["O", 0.438, 0.6027, 0.2711], ["O", 0.1168, 0.0661, 0.3985], ["Sn", 0.5647, 0.5546, 0.4151], ["O", 0.0698, 0.6103, 0.6112], ["O", 0.3843, 0.3516, 0.2572], ["H", 0.4795, 0.9924, 0.2046], ["H", 0.3837, 0.2673, 0.2661], ["H", 0.4737, 0.418, 0.2463], ["H", 0.2844, 0.7842, 0.2805], ["H", 0.7618, 0.2748, 0.8816], ["H", 0.8308, 0.1375, 0.8723], ["H", 0.2535, 0.7863, 0.8922], ["H", 0.2651, 0.3778, 0.8491]]}, "structure_after_r2scan": {"lattice_angstrom": [[11.424, 0.0, 0.0], [-5.712, 9.894, 0.0], [0.0, 0.0, 26.656]], "sites_fractional": [["W", 0.1452, 0.6572, 0.0532], ["Se", 0.8098, 0.3228, 0.9907], ["Se", 0.8106, 0.3239, 0.1161], ["W", 0.3107, 0.9912, 0.0526], ["Se", 0.977, 0.6555, 0.9908], ["Se", 0.9777, 0.6579, 0.1153], ["W", 0.1444, 0.1574, 0.0525], ["Se", 0.8111, 0.825, 0.99], ["Se", 0.8122, 0.8246, 0.1156], ["W", 0.3112, 0.4913, 0.053], ["Se", 0.9779, 0.1584, 0.99], ["Se", 0.9792, 0.1585, 0.1158], ["W", 0.4797, 0.8248, 0.0541], ["Se", 0.1446, 0.4909, 0.9902], ["Se", 0.1446, 0.4908, 0.1161], ["W", 0.4776, 0.3254, 0.0522], ["Se", 0.1449, 0.9912, 0.9894], ["Se", 0.1443, 0.9911, 0.1154], ["W", 0.645, 0.658, 0.053], ["Se", 0.3107, 0.3249, 0.9897], ["Se", 0.3109, 0.3241, 0.1152], ["W", 0.8124, 0.9917, 0.0532], ["Se", 0.4783, 0.6587, 0.9906], ["Se", 0.4784, 0.6569, 0.1162], ["W", 0.6439, 0.1576, 0.0532], ["Se", 0.3143, 0.8244, 0.9916], ["Se", 0.3114, 0.8252, 0.116], ["W", 0.81, 0.4895, 0.0531], ["Se", 0.478, 0.1579, 0.9897], ["Se", 0.4763, 0.1593, 0.1146], ["W", 0.9784, 0.8253, 0.0524], ["Se", 0.645, 0.4917, 0.9899], ["Se", 0.6438, 0.4906, 0.1156], ["W", 0.9778, 0.3247, 0.0532], ["Se", 0.6448, 0.991, 0.9907], ["Se", 0.6467, 0.9926, 0.1162], ["O", 0.6733, 0.5859, 0.4803], ["O", 0.6006, 0.5376, 0.6786], ["O", 0.1595, 0.7961, 0.9005], ["O", 0.6858, 0.8366, 0.7213], ["O", 0.1592, 0.1096, 0.678], ["O", 0.539, 0.8356, 0.3615], ["O", 0.5933, 0.098, 0.3173], ["Sn", 0.9833, 0.1689, 0.5317], ["Ga", 0.1217, 0.684, 0.4488], ["O", 0.7646, 0.2617, 0.406], ["Ga", 0.3742, 0.4536, 0.3185], ["O", 0.7625, 0.643, 0.7526], ["Sn", 0.0454, 0.3665, 0.8418], ["Sn", 0.593, 0.9683, 0.5663], ["Ga", 0.3909, 0.799, 0.6717], ["O", 0.884, 0.6701, 0.8581], ["O", 0.9356, 0.9686, 0.5532], ["O", 0.5576, 0.1167, 0.6189], ["O", 0.2686, 0.5134, 0.4907], ["O", 0.508, 0.9471, 0.7123], ["Ga", 0.4324, 0.885, 0.4007], ["O", 0.411, 0.7441, 0.7929], ["Ga", 0.0953, 0.0366, 0.7444], ["O", 0.7925, 0.3872, 0.5058], ["O", 0.9326, 0.4217, 0.8836], ["O", 0.5677, 0.1035, 0.526], ["Sn", 0.158, 0.0946, 0.3194], ["O", 0.1097, 0.6497, 0.5161], ["Sn", 0.4785, 0.5799, 0.6308], ["O", 0.1557, 0.4367, 0.2687], ["O", 0.882, 0.2901, 0.7832], ["Sn", 0.9494, 0.5064, 0.5546], ["Ga", 0.7399, 0.466, 0.6427], ["Ga", 0.2244, 0.5167, 0.4266], ["O", 0.9516, 0.9299, 0.7979], ["Sn", 0.0405, 0.0162, 0.6188], ["O", 0.098, 0.2061, 0.5941], ["O", 0.2418, 0.0781, 0.7822], ["Ga", 0.517, 0.2124, 0.5723], ["Sn", 0.114, 0.5087, 0.3298], ["O", 0.0708, 0.5315, 0.4068], ["O", 0.1665, 0.2082, 0.4958], ["O", 0.875, 0.6397, 0.6605], ["O", 0.0779, 0.8711, 0.6098], ["O", 0.853, 0.0225, 0.3837], ["O", 0.8441, 0.8768, 0.4659], ["O", 0.025, 0.8447, 0.7207], ["Sn", 0.4408, 0.6653, 0.5132], ["Ga", 0.4112, 0.1973, 0.7684], ["O", 0.9557, 0.3108, 0.3311], ["O", 0.2139, 0.7173, 0.7091], ["Ga", 0.1431, 0.8149, 0.3527], ["O", 0.1378, 0.4357, 0.7676], ["Sn", 0.092, 0.7572, 0.6626], ["O", 0.3302, 0.9374, 0.3616], ["O", 0.9218, 0.1509, 0.8599], ["O", 0.5626, 0.1603, 0.7698], ["O", 0.2931, 0.5765, 0.5932], ["O", 0.8713, 0.9383, 0.6599], ["O", 0.1021, 0.3202, 0.4205], ["O", 0.3195, 0.3913, 0.6439], ["Sn", 0.9115, 0.2181, 0.3976], ["O", 0.2588, 0.2829, 0.3486], ["O", 0.4985, 0.3742, 0.7836], ["Sn", 0.3579, 0.328, 0.5209], ["O", 0.0367, 0.8873, 0.3312], ["Ga", 0.2166, 0.2493, 0.4198], ["Sn", 0.6912, 0.0994, 0.2566], ["Sn", 0.5837, 0.1519, 0.6934], ["O", 0.843, 0.6233, 0.5484], ["Sn", 0.7871, 0.7728, 0.5362], ["O", 0.8021, 0.1092, 0.5779], ["O", 0.4272, 0.1947, 0.6948], ["Ga", 0.8792, 0.0406, 0.8025], ["Ga", 0.4172, 0.0223, 0.2973], ["O", 0.0351, 0.1176, 0.276], ["O", 0.7673, 0.1463, 0.682], ["Sn", 0.7014, 0.1959, 0.4727], ["Sn", 0.5099, 0.7782, 0.2901], ["O", 0.7009, 0.0031, 0.7959], ["O", 0.4672, 0.5196, 0.5519], ["O", 0.424, 0.6612, 0.685], ["Ga", 0.5607, 0.8584, 0.7608], ["O", 0.1774, 0.5776, 0.8495], ["O", 0.3738, 0.8409, 0.272], ["O", 0.0263, 0.3378, 0.6641], ["O", 0.9978, 0.1382, 0.7502], ["Ga", 0.1642, 0.3977, 0.6147], ["O", 0.5912, 0.9832, 0.4412], ["Sn", 0.6838, 0.8748, 0.4193], ["Ga", 0.868, 0.2541, 0.624], ["O", 0.7426, 0.7475, 0.384], ["Ga", 0.7241, 0.9667, 0.6715], ["Ga", 0.2408, 0.7094, 0.5759], ["O", 0.3889, 0.3822, 0.4453], ["Ga", 0.326, 0.2337, 0.6517], ["O", 0.5768, 0.8768, 0.6292], ["Sn", 0.0259, 0.6205, 0.871], ["O", 0.8625, 0.1613, 0.4757], ["O", 0.686, 0.709, 0.6085], ["O", 0.3073, 0.0901, 0.2832], ["O", 0.8284, 0.3863, 0.6109], ["O", 0.6962, 0.3664, 0.7018], ["O", 0.2916, 0.5401, 0.3611], ["Ga", 0.6269, 0.4633, 0.7392], ["O", 0.6989, 0.181, 0.8738], ["Ga", 0.6808, 0.4637, 0.5244], ["O", 0.6142, 0.4003, 0.5915], ["O", 0.345, 0.1995, 0.5835], ["Sn", 0.9357, 0.7487, 0.7903], ["O", 0.5161, 0.2961, 0.5075], ["O", 0.301, 0.743, 0.4354], ["O", 0.0176, 0.3611, 0.5626], ["Sn", 0.2186, 0.6386, 0.7763], ["Ga", 0.0148, 0.2627, 0.2686], ["Ga", 0.7052, 0.1719, 0.8064], ["O", 0.1321, 0.6836, 0.3112], ["O", 0.0526, 0.7787, 0.4156], ["O", 0.6613, 0.914, 0.252], ["O", 0.5214, 0.6907, 0.4427], ["Ga", 0.9986, 0.2955, 0.7313], ["O", 0.5292, 0.0884, 0.2215], ["O", 0.5333, 0.4871, 0.3501], ["Sn", 0.9447, 0.8828, 0.4009], ["O", 0.2958, 0.8411, 0.6265], ["O", 0.1824, 0.3271, 0.8686], ["O", 0.637, 0.8276, 0.5276], ["O", 0.4049, 0.8107, 0.5393], ["O", 0.0571, 0.6672, 0.7932], ["Sn", 0.7732, 0.7354, 0.6828], ["O", 0.866, 0.2231, 0.2301], ["O", 0.4462, 0.5959, 0.2723], ["O", 0.1215, 0.0672, 0.3993], ["Sn", 0.5747, 0.5563, 0.4162], ["O", 0.0746, 0.6135, 0.6115], ["O", 0.3816, 0.3444, 0.2581], ["H", 0.4906, 0.0179, 0.1965], ["H", 0.3812, 0.2579, 0.2624], ["H", 0.4477, 0.4012, 0.2336], ["H", 0.2788, 0.7724, 0.2811], ["H", 0.7593, 0.2745, 0.884], ["H", 0.8372, 0.1419, 0.8738], ["H", 0.2487, 0.81, 0.8939], ["H", 0.2709, 0.4017, 0.8605]]}, "definitions": "The barrier for holes is the channel's valence edge less the insulator's, and that for electrons is the insulator's conduction edge less the channel's. By our own rule, the glass's valence edge passes over one filled level for every 20 anions, which in oxides usually puts it 0.2 to 0.7 eV under the highest, and with nitrogen can put it further. Its conduction edge passes over up to as many empty levels that are spread over fewer than ten atoms.", "run_times": ["r²SCAN and HSE06 on the channel in our DFT code, 2 runs (3 to 12 atoms): 24 to 45 s each on 16 vCPUs (AMD EPYC, Intel Xeon).", "melt, quench and vibrations of the glass with PET-MAD, 6 runs (121 atoms): 1,995 to 3,324 s each on 4 vCPUs (AMD EPYC).", "r²SCAN relaxation of the glass in our DFT code, 6 runs (121 atoms): 168 to 764 s each on 16 vCPUs (AMD EPYC, Intel Xeon).", "levels of the glass in our DFT code, once with HSE06 and twice with dielectric-dependent PBE0, 6 runs (121 atoms): 390 to 684 s each on 16 vCPUs (AMD EPYC, Intel Xeon).", "melt and quench of the film with PET-MAD, 16 runs (144 atoms): 1,866 to 4,532 s each on 4 vCPUs (AMD EPYC).", "relaxation of the sheet on the film with PET-MAD and D3, 16 runs (180 atoms): 443 to 1,261 s each on 4 vCPUs (AMD EPYC).", "r²SCAN+rVV10 relaxation of the stack in our DFT code, 16 runs (180 atoms): 93 to 167 s each on 16 vCPUs (AMD EPYC, Intel Xeon)."]}